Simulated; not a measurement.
{"formula": "LaScCo4B4", "space_group": "P4/mmm", "property": "orbital make-up of the electronic states", "method": {"name": "r²SCAN, with Löwdin's projections of the states", "program": "our DFT code", "known_error": "In our tests on 61 crystals, our DFT code and VASP agreed within 0.05 eV on a centre and 1 point on a share nine times in ten, but another choice of orbitals often changes a share by 10 to 60% of itself, and typically moves a centre by 0.1 eV, or by 0.3 for an early metal's d and 0.7 for a metal's p."}, "notes": ["Our DFT code projects the states on free atoms' orbitals, made orthogonal by Löwdin's method, and our own script averages over energy, so counts and shares are approximate.", "A shell's centre is the mean energy of the middle 80% of its filled states, over all its element's atoms, and its marks are the means around their 10% and 90% points. Its count includes its share of the bonds, so a formally empty shell has one too.", "Energies are from the Fermi level, and states are counted down to −12 eV, or −17 for La 5d, Sc 3d and B 2p. A shell may have gaps between its marks, so its centre is a mean and needn't be a level. Weight in a distant band can pull a mark far out, and the centre too.", "Densities of states are of both spins, and are converged to about 5%, except beside narrow peaks and in dips. Those at the Fermi level are averaged over about 0.1 eV, so beside a steep edge they take in its tail.", "The rest of the states lies in shells that aren't named, such as most elements' outer s, or in no orbital, as between the atoms. Most metals' empty p shells aren't projected on, so their neighbours' counts and shares take in part of that weight.", "The d shells of La and Sc are wide enough to take in part of the neighbours' states, so their weight in the filled states and at the Fermi level can be too high.", "The f shell of La is empty in the free atom, so its count is mixed in from other states, and its weight in the filled states and at the Fermi level depends much on the projection.", "The remaining notes are on the crystal's structure and ground state.", "r²SCAN puts the magnetic metals Cr, Fe and Co too low in energy beside many of their compounds, so one that has been made can seem unstable, most of all where that element is among its competing phases."], "values": {"filled_shells": {"La 5d": {"electrons_per_atom": 2.1, "centre_eV": -2.83, "lower_mark_eV": -7.6, "upper_mark_eV": -0.5}, "La 4f": {"electrons_per_atom": 0.2, "centre_eV": -2.04, "lower_mark_eV": -5.5, "upper_mark_eV": -0.3}, "Sc 3d": {"electrons_per_atom": 1.8, "centre_eV": -3.11, "lower_mark_eV": -7.8, "upper_mark_eV": -0.7}, "Co 3d": {"electrons_per_atom": 7.8, "centre_eV": -2.26, "lower_mark_eV": -4.5, "upper_mark_eV": -0.8}, "B 2p": {"electrons_per_atom": 2.6, "centre_eV": -3.51, "lower_mark_eV": -6.3, "upper_mark_eV": -1.3}}, "states_at_the_fermi_level_per_eV_per_atom": 0.3, "mean_states_per_eV_per_atom_in_ranges_from_the_fermi_level": {"−1.5 to 0 eV": 0.9, "−0.3 to 0 eV": 0.31, "0 to 0.3 eV": 0.37, "0 to 1.5 eV": 0.55}, "shares_at_the_fermi_level_percent": {"Co 3d": 47, "B 2p": 19, "La 5d": 15, "Sc 3d": 9, "La 4f": 2, "the rest": 7}, "states_at_the_fermi_level_per_eV_per_atom_of_its_element": {"La 5d": 0.46, "La 4f": 0.075, "Sc 3d": 0.27, "Co 3d": 0.35, "B 2p": 0.15}}, "structure": {"cell": {"a": 3.518, "c": 9.378}, "sites": [["La", "1a", 0, 0, 0], ["Sc", "1d", 0.5, 0.5, 0.5], ["Co", "4i", 0, 0.5, 0.2799], ["B", "2g", 0, 0, 0.3916], ["B", "2h", 0.5, 0.5, 0.188]], "relaxed_in": "r²SCAN", "starting_structure": "a calculated one, made by putting other elements into a structure from the Materials Project or the Crystallography Open Database and relaxing it with the learned potential PET-OMat"}, "ground_state": {"method": "r²SCAN", "program": "our DFT code", "energy_above_hull_meV_per_atom": 4, "magnetic_order": "none"}, "notes_on_the_results": {"notes": ["Within 1.5 eV of the Fermi level the density of states, per eV and atom and averaged over about 0.1 eV, is highest (1.45) at −1.35 eV. Within 1.5 eV of the Fermi level it is lowest (0.27) at −0.10 eV."]}, "run_times": {"this_property": ["Our DFT code, r²SCAN single point with density of states (10 atoms, 400 k-points, 2,527-point k-mesh for the density of states): 10 s on 16 vCPUs (AMD EPYC)."]}}